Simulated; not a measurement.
{"title": "Mg(C₅H₅)₂(g) + H* → MgC₅H₅* + C₅H₆(g), at a surface Ga atom on H-covered GaN(0001)", "sort": "exchange with a surface group", "process": "epitaxy on GaN from the vapour, or its doping, pretreatment or contamination", "equation": "Mg(C₅H₅)₂(g) + H* → MgC₅H₅* + C₅H₆(g)", "surface": "H-covered GaN(0001): the face that ends in Ga. Three top atoms in four bear H. The site is a surface Ga atom. In the equation, * marks a group on the surface.", "molecules": ["magnesocene"], "series": [{"series": "exchange with a surface group, as the reaction changes (crystal: GaN; face: (0001); cover of the other sites: H; at a surface Ga atom, with one top atom in four uncovered)", "what_changes": "the reaction", "here": "Mg(C₅H₅)₂(g) + H* → MgC₅H₅* + C₅H₆(g)"}, {"series": "exchange with a surface group, as the crystal changes (reaction: Mg(C₅H₅)₂(g) + H* → MgC₅H₅* + C₅H₆(g); face: (0001); cover of the other sites: H)", "what_changes": "the crystal", "here": "GaN, at a surface Ga atom, with one top atom in four uncovered"}, {"series": "exchange with a surface group, as the face changes (reaction: Mg(C₅H₅)₂(g) + H* → MgC₅H₅* + C₅H₆(g); crystal: GaN; cover of the other sites: H)", "what_changes": "the face", "here": "(0001), at a surface Ga atom, with one top atom in four uncovered"}], "method": {"slab": "The slab has 8 atomic layers, and was built at the bulk's r²SCAN+rVV10 lattice constants. Its lowest two layers are held, as is the underside's ending of H on three dangling bonds in four and BF₃ on the fourth. The top's reconstruction and cover were chosen, and weren't tested against others. For this record DFT relaxed all but the 45 held atoms of the slab's 126 (Ga₄₈B₃N₄₈H₁₈F₉), in a periodic cell of 11.01 by 11.01 Å at 120° (1.05 nm²) that is 30 Å high.", "dft": "Plane-wave PAW DFT in our DFT code, with a cutoff of 570 eV (around which the plane waves fade out), a 2×2 mesh of k-points shifted from Γ by 0.5 and 0.5 of a step, Gaussian smearing of 0.02 eV and a dipole correction. Each gas is one molecule in a box, at the same cutoff. Structures were converged on r²SCAN+rVV10's own forces, to 0.03 eV/Å unless a doubt says otherwise, by our optimiser, in which a learned potential only chooses the next point. Each energy is then a single point with a search for lower electronic states, magnetic ones included. The values in HSE06-D3(BJ), rev-vdW-DF2, RPBE and ωB97M-V are such single points on r²SCAN+rVV10's structures, and not those methods' own minima or saddles. RPBE has no dispersion term, so can put a state that dispersion binds, as it does a large adsorbed molecule, far too high.", "search": "Paths were searched with the potential PET-MAD (PET-MAD-S 1.6, learned from r²SCAN without spin), with D3(BJ) added. From 1 choice of reacting atoms it relaxed 112 poses with the bonds half made, tried to climb from 16 of them to saddles, and drove the bonds from 10 other starts, and found 20 paths, repeats included. 3 of the lowest paths were then tried in DFT. The record gives one that runs downhill from the gas if there is one, and otherwise the lowest, preferring those without side reactions. Each saddle has a negative curvature in DFT, and was followed down on both sides. A lower path, or another reaction altogether, may exist. Any barrier between the gas and the path's start wasn't searched for in DFT.", "zero_point_terms": "They are harmonic, from the vibrations of 16 atoms at and around the reacting bonds, with all the others held. Each is for r²SCAN+rVV10's own states, and needn't suit a method whose value is between others. None is given for a value whose free molecule isn't wholly among those atoms. ", "warnings": "The optimiser's points go through the program's interface for dynamics, which can warn of a trajectory's energy whenever the search jumps to an unrelated structure. A real change of electronic state at a given structure shows against its single point, and is then listed as a doubt."}, "known_errors": ["This sort of step hasn't been checked against measurements. Where 17 of our saddles' energies from the gas were set against experiments, mostly for small molecules on silicon and metals, r²SCAN+rVV10 was off by 0.38 eV on average (70% of their mean size), and too low in 16. On the same structures the error was 0.30 eV (55%) in rev-vdW-DF2, 0.28 eV (51%) in RPBE.", "In 94 random steps of this kind, a second search with two to four times the tries found a path more than 0.1 eV lower, or one with no barrier, in 6, where barriers averaged 1.0 eV. Six slower ones hadn't ended, and neither search can find a mechanism that wasn't among its routes.", "On our structures, mostly of non-metals, VASP's single points repeated 133 of r²SCAN+rVV10's barriers to 0.008 eV on average (1% of their mean size), and 159 reaction energies to 0.012 eV (1%). A finer k-mesh moved such values by under 0.01 eV on average (under 1%), and by 0.17 eV at most.", "Energies are electronic ones, extrapolated to no smearing, with no zero-point, thermal or entropy terms and no spin–orbit coupling. They hold for this slab and coverage, and the slab's size wasn't varied for this case."], "doubts": ["Some of these results are doubtful; see the notes after them."], "reacting_bonds": {"site_and_mechanism": "the molecule's C atom bonds to the surface group's H atom, and the rest of the molecule stays on the surface", "bonds_to_form": ["C128–H125"], "bonds_to_break": ["Mg127–C128", "Ga6–H125"], "pairs_that_the_search_drew_together": ["Mg127–Ga6"], "bonds_free_to_break_or_stay": ["Mg127–C129", "Mg127–C130", "Mg127–C131", "Mg127–C132"]}, "outcome": "Two saddles were found on the path. The path's largest rise is from intermediate 1 to the products apart.", "values": [{"quantity": "barrier", "definition": "The energy of saddle 2 less that of intermediate 1. It's the path's largest rise from a minimum to a later saddle. In RPBE, another of the path's saddles or minima gives a larger value, which is the one given.", "eV": {"r²SCAN+rVV10": 1.4, "HSE06-D3(BJ)": 1.29, "rev-vdW-DF2": 1.21, "RPBE": 1.46, "ωB97M-V": 1.64}, "agreement": "The slab's 4 methods with dispersion span 0.43 eV, or 31% of r²SCAN+rVV10's value.", "zero_point_term_to_add_eV": {"r²SCAN+rVV10": -0.04}}, {"quantity": "saddle's energy from the gas", "definition": "The energy of saddle 2 less that of the reactants apart. It's negative where the saddle lies below the gas's level.", "eV": {"r²SCAN+rVV10": 0.34, "HSE06-D3(BJ)": -0.02, "rev-vdW-DF2": 0.3, "RPBE": 1.81, "ωB97M-V": 0.48}, "agreement": "The slab's 4 methods with dispersion lie on both sides of zero, and span 0.50 eV, or 147% of r²SCAN+rVV10's value. RPBE, without dispersion, has the same sign as r²SCAN+rVV10."}, {"quantity": "reverse barrier, out of an earlier well", "definition": "The energy of saddle 1 less that of intermediate 1. It's the largest such rise on the way back from the path's end. Intermediate 1 comes before the step's own change is complete, and from the path's end back to it the largest rise is only 0.12 eV in r²SCAN+rVV10.", "eV": {"r²SCAN+rVV10": 0.7, "HSE06-D3(BJ)": 0.79, "rev-vdW-DF2": 0.64, "RPBE": 0.32, "ωB97M-V": 0.72}, "agreement": "The slab's 4 methods with dispersion span 0.15 eV, or 21% of r²SCAN+rVV10's value.", "zero_point_term_to_add_eV": {"r²SCAN+rVV10": -0.01}}, {"quantity": "largest rise", "definition": "Each method's own largest rise from one state to a later one, between the reactants and the products, among the states that it calculated. In r²SCAN+rVV10 it's from intermediate 1 to the products apart.", "eV": {"r²SCAN+rVV10": 2.08, "HSE06-D3(BJ)": 1.96, "rev-vdW-DF2": 1.74, "RPBE": 1.81, "ωB97M-V": 2.14}, "agreement": "The slab's 4 methods with dispersion span 0.40 eV, or 19% of r²SCAN+rVV10's value.", "zero_point_term_to_add_eV": {"r²SCAN+rVV10": 0.04}}, {"quantity": "adsorption energy", "definition": "The energy of intermediate 1 less that of the reactants apart. It's negative where the gas binds, before it reacts. In that state a ligand has slipped on its centre (Mg127–C138, Mg127–C139 and Mg127–C142 parted). Only places near the reacting sites were searched.", "eV": {"r²SCAN+rVV10": -1.06, "HSE06-D3(BJ)": -1.31, "rev-vdW-DF2": -0.91, "RPBE": 0.44, "ωB97M-V": -1.16}, "agreement": "The slab's 4 methods with dispersion agree on the sign, and span 0.40 eV, or 38% of r²SCAN+rVV10's value. RPBE, without dispersion, has the opposite sign to r²SCAN+rVV10."}, {"quantity": "reaction energy", "definition": "The energy of the products apart less that of the reactants apart. It's negative where the step releases energy. The surface after was relaxed from this path's end, and may not be in its lowest form.", "eV": {"r²SCAN+rVV10": 1.02, "HSE06-D3(BJ)": 0.65, "rev-vdW-DF2": 0.83, "RPBE": 1.62, "ωB97M-V": 0.98}, "agreement": "The slab's 4 methods with dispersion agree on the sign, and span 0.37 eV, or 36% of r²SCAN+rVV10's value. RPBE, without dispersion, has the same sign as r²SCAN+rVV10."}, {"quantity": "reaction energy to the lowest product found", "definition": "The same equation's energy, to the lowest product of a separate search over sites and conformers, which a learned potential proposed and DFT relaxed. No path to that product was calculated. In it Ga1 is bonded to N16, N13 and N23; Ga6 is bonded to N17, N16, N20 and Mg127; Mg127 is bonded to C140, C141, C139, C142, C138 and Ga6.", "eV": {"r²SCAN+rVV10": 0.73, "HSE06-D3(BJ)": 0.44, "rev-vdW-DF2": 0.52, "RPBE": 0.62, "ωB97M-V": 0.62}, "agreement": "The slab's 4 methods with dispersion agree on the sign, and span 0.29 eV, or 40% of r²SCAN+rVV10's value. RPBE, without dispersion, has the same sign as r²SCAN+rVV10."}, {"quantity": "reaction energy before anything leaves", "definition": "The energy of the path's end less that of the reactants apart.", "eV": {"r²SCAN+rVV10": 0.22, "HSE06-D3(BJ)": -0.21, "rev-vdW-DF2": 0.16, "RPBE": 1.57, "ωB97M-V": 0.09}, "agreement": "The slab's 4 methods with dispersion disagree on the sign, and span 0.43 eV, or 195% of r²SCAN+rVV10's value. RPBE, without dispersion, has the same sign as r²SCAN+rVV10."}, {"quantity": "desorption energy of what leaves", "definition": "The energy of the products apart less that of the path's end. It includes the surface's relaxation afterwards, and no barrier to it was searched for.", "eV": {"r²SCAN+rVV10": 0.8, "HSE06-D3(BJ)": 0.85, "rev-vdW-DF2": 0.67, "RPBE": 0.06, "ωB97M-V": 0.89}, "agreement": "The slab's 4 methods with dispersion agree on the sign, and span 0.22 eV, or 27% of r²SCAN+rVV10's value. RPBE, without dispersion, has the same sign as r²SCAN+rVV10.", "zero_point_term_to_add_eV": {"r²SCAN+rVV10": -0.03}}], "rate_constants": {"about": "log₁₀ of rates in s⁻¹ over one saddle at one site, by harmonic transition-state theory. Each takes its method's energies, and r²SCAN+rVV10's quantum vibrations of the atoms that the zero-point terms cover, with those under 50 cm⁻¹ raised to that. The spread is that of the methods with dispersion. It isn't the whole error, since tunnelling, other paths, anharmonic motion and the other atoms' entropy are left out. None is given where a barrier is too low for the theory, or from a molecule that the method binds by under 3kT. They haven't been checked against measurements, and aren't rates of growth or etching.", "tables": [{"of": "From intermediate 1 over saddle 2. The molecule can desorb instead, so this doesn't rank gases by how readily they react. In RPBE another saddle or minimum gives a larger rise, so there the step is probably slower. The products lie above this saddle, so the whole step can be far slower.", "rates": [{"log10_per_second": {"RPBE": null}, "spread_in_decades": 2.2}, {"celsius": 900, "log10_per_second": {"r²SCAN+rVV10": 6.6, "HSE06-D3(BJ)": 7.1, "rev-vdW-DF2": 7.4, "RPBE": null, "ωB97M-V": 5.6}, "spread_in_decades": 1.8}, {"celsius": 1100, "log10_per_second": {"r²SCAN+rVV10": 7.5, "HSE06-D3(BJ)": 7.9, "rev-vdW-DF2": 8.2, "RPBE": null, "ωB97M-V": 6.6}, "spread_in_decades": 1.6}]}, {"of": "Backwards from intermediate 1 over saddle 1. ", "rates": [{"spread_in_decades": 0.8}, {"celsius": 900, "log10_per_second": {"r²SCAN+rVV10": 9.2, "HSE06-D3(BJ)": 8.8, "rev-vdW-DF2": 9.5, "RPBE": 10.9, "ωB97M-V": 9.2}, "spread_in_decades": 0.7}, {"celsius": 1100, "log10_per_second": {"r²SCAN+rVV10": 9.7, "HSE06-D3(BJ)": 9.3, "rev-vdW-DF2": 9.9, "RPBE": 11.1, "ωB97M-V": 9.6}, "spread_in_decades": 0.6}]}]}, "notes": ["Where two minima follow each other on the path, the saddle between them wasn't located. They can differ in conformation or in bonding."], "states": {"about": "All of these are r²SCAN+rVV10's, unless a key names another method. An atom's number is its place in the cell, and a bonded neighbour is any atom within about 1.3 times the sum of the covalent radii, which at a saddle can be a mere contact. Energies count from the surface before the step, with any arriving gas far away. An imaginary wavenumber is from DFT's curvature along a direction that the optimiser's model gave, so its size is a lower limit. Stiff vibrations are the harmonic ones above 1300 cm⁻¹, of the atoms around the reacting bonds alone. A slab's gap and edges are those of the whole thin slab at its k-points, surface states and underside included, so they aren't the material's own. Those points omit Γ, so they can overstate even the slab's gap, and serve only to compare states. Where a molecule has no bound empty level, its LUMO is a state of its box. The dipole is the whole cell's, and is positive where its positive end is on top.", "in_order": [{"state": "the surface before the step", "is": "a minimum", "lengths_Å": {"Ga6–H125": 1.55}, "stiff_vibrations_per_cm": [1992], "bonded_neighbours_Å": {"Ga6": "H125 1.55, N17 1.96, N16 1.98, N20 1.99", "H125": "Ga6 1.55"}, "bader_charges_e": {"Ga6": 1.49, "H125": -0.37}, "gap_eV": {"r²SCAN+rVV10": 3.24, "HSE06-D3(BJ)": 4.14}, "band_edges_from_the_vacuum_eV": {"r²SCAN+rVV10": {"highest_filled": -7.14, "lowest_empty": -3.9}, "HSE06-D3(BJ)": {"highest_filled": -7.67, "lowest_empty": -3.53}}, "dipole_e_Å": 0.63}, {"state": "the arriving gas", "is": "a molecule of MgC₁₀H₁₀", "lengths_Å": {"Mg127–C128": 2.32, "Mg127–C129": 2.32, "Mg127–C130": 2.32, "Mg127–C131": 2.32, "Mg127–C132": 2.32}, "bonded_neighbours_Å": {"Mg127": "10 C at 2.32 to 2.32", "C128": "H133 1.08, C129 1.42, C132 1.42, Mg127 2.32", "C129": "H134 1.08, C128 1.42, C130 1.42, Mg127 2.32", "C130": "H135 1.08, C131 1.42, C129 1.42, Mg127 2.32", "C131": "H136 1.08, C132 1.42, C130 1.42, Mg127 2.32", "C132": "H137 1.08, C131 1.42, C128 1.42, Mg127 2.32"}, "bader_charges_e": {"Mg127": 1.71, "C128": -0.2, "C129": -0.2, "C130": -0.2, "C131": -0.2, "C132": -0.2}, "homo_lumo_gap_eV": {"r²SCAN+rVV10": 5.24, "HSE06-D3(BJ)": 5.38}}, {"state": "the path's start", "is": "a minimum", "energy_eV": -0.97, "lengths_Å": {"C128–H125": 5.03, "Mg127–C128": 2.29, "Ga6–H125": 1.55, "Mg127–Ga6": 6.47, "Mg127–C129": 2.3, "Mg127–C130": 2.29, "Mg127–C131": 2.3, "Mg127–C132": 2.29}, "bonded_neighbours_Å": {"Ga6": "H125 1.55, N17 1.96, N16 1.97, N20 1.98", "H125": "Ga6 1.55", "Mg127": "10 C at 2.29 to 2.37", "C128": "H133 1.08, C129 1.42, C132 1.42, Mg127 2.29", "C129": "H134 1.08, C128 1.42, C130 1.42, Mg127 2.30", "C130": "H135 1.08, C129 1.42, C131 1.42, Mg127 2.29", "C131": "H136 1.08, C132 1.42, C130 1.42, Mg127 2.30", "C132": "H137 1.08, C131 1.42, C128 1.42, Mg127 2.29"}, "bader_charges_e": {"Ga6": 1.5, "H125": -0.39, "Mg127": 1.71, "C128": -0.2, "C129": -0.21, "C130": -0.22, "C131": -0.21, "C132": -0.2, "sum over the atoms from the gas": 0.15}, "gap_eV": {"r²SCAN+rVV10": 3.23, "HSE06-D3(BJ)": 4.02}, "dipole_e_Å": 1.45, "other_bonds_since_the_reactants": "Ga5–C138 formed"}, {"state": "saddle 1", "is": "a saddle", "energy_eV": -0.36, "lengths_Å": {"C128–H125": 3.55, "Mg127–C128": 2.37, "Ga6–H125": 1.55, "Mg127–Ga6": 5.2, "Mg127–C129": 2.37, "Mg127–C130": 2.38, "Mg127–C131": 2.38, "Mg127–C132": 2.37}, "angles_deg": {"Mg127–C128–H125": 90, "Ga6–H125–C128": 122}, "imaginary_wavenumber_per_cm": 56, "bonded_neighbours_Å": {"Ga6": "H125 1.55, N17 1.96, N16 1.98, N20 1.98", "H125": "Ga6 1.55", "Mg127": "10 C at 2.35 to 2.50", "C128": "H133 1.08, C129 1.42, C132 1.42, Mg127 2.37", "C129": "H134 1.08, C130 1.42, C128 1.42, Mg127 2.37", "C130": "H135 1.08, C131 1.41, C129 1.42, Mg127 2.38", "C131": "H136 1.08, C130 1.41, C132 1.42, Mg127 2.38", "C132": "H137 1.08, C131 1.42, C128 1.42, Mg127 2.37"}, "bader_charges_e": {"Ga6": 1.49, "H125": -0.37, "Mg127": 1.73, "C128": -0.19, "C129": -0.2, "C130": -0.17, "C131": -0.17, "C132": -0.21}, "gap_eV": {"r²SCAN+rVV10": 1.69, "HSE06-D3(BJ)": 2.41}, "dipole_e_Å": 0.68}, {"state": "intermediate 1", "is": "a minimum", "energy_eV": -1.06, "lengths_Å": {"C128–H125": 3.55, "Mg127–C128": 2.35, "Ga6–H125": 1.55, "Mg127–Ga6": 4.6, "Mg127–C129": 2.33, "Mg127–C130": 2.33, "Mg127–C131": 2.33, "Mg127–C132": 2.34}, "bonded_neighbours_Å": {"Ga6": "H125 1.55, N17 1.96, N20 1.97, N16 1.97", "H125": "Ga6 1.55", "Mg127": "H126 1.84, C130 2.33, C131 2.33, C129 2.33, C132 2.34, C128 2.35, C140 2.37, C141 2.38", "C128": "H133 1.08, C132 1.42, C129 1.42, Mg127 2.35", "C129": "H134 1.08, C128 1.42, C130 1.42, Mg127 2.33", "C130": "H135 1.08, C131 1.42, C129 1.42, Mg127 2.33", "C131": "H136 1.08, C130 1.42, C132 1.42, Mg127 2.33", "C132": "H137 1.08, C128 1.42, C131 1.42, Mg127 2.34"}, "bader_charges_e": {"Ga6": 1.5, "H125": -0.39, "Mg127": 1.7, "C128": -0.19, "C129": -0.2, "C130": -0.2, "C131": -0.2, "C132": -0.2}, "gap_eV": {"r²SCAN+rVV10": 2.87, "HSE06-D3(BJ)": 3.64}, "dipole_e_Å": 1.22, "other_bonds_since_the_reactants": "Ga5–C138 and H126–Mg127 formed, and Mg127–C138, Mg127–C139 and Mg127–C142 parted"}, {"state": "intermediate 2", "is": "a minimum", "energy_eV": -0.83, "lengths_Å": {"C128–H125": 2.44, "Mg127–C128": 2.5, "Ga6–H125": 1.57, "Mg127–Ga6": 3.38, "Mg127–C129": 2.41, "Mg127–C130": 2.31, "Mg127–C131": 2.31, "Mg127–C132": 2.42}, "other_bonds_since_the_reactants": "Ga5–C138, H120–Mg127, H125–Mg127 and H126–Mg127 formed, and Mg127–C138, Mg127–C139, Mg127–C140, Mg127–C141 and Mg127–C142 parted"}, {"state": "saddle 2", "is": "a saddle", "energy_eV": 0.34, "lengths_Å": {"C128–H125": 1.29, "Mg127–C128": 3.19, "Ga6–H125": 2.12, "Mg127–Ga6": 2.85, "Mg127–C129": 2.97, "Mg127–C130": 2.43, "Mg127–C131": 2.45, "Mg127–C132": 3.0}, "angles_deg": {"Mg127–C128–H125": 49, "Ga6–H125–C128": 176}, "imaginary_wavenumber_per_cm": 292, "bonded_neighbours_Å": {"Ga6": "N16 2.02, N20 2.03, N17 2.03, Mg127 2.85", "H125": "C128 1.29", "Mg127": "H120 1.95, H126 1.96, C130 2.43, C131 2.45, C141 2.58, Ga6 2.85", "C128": "H133 1.08, H125 1.29, C129 1.45, C132 1.45", "C129": "H134 1.08, C130 1.38, C128 1.45", "C130": "H135 1.08, C129 1.38, C131 1.46, Mg127 2.43", "C131": "H136 1.08, C132 1.38, C130 1.46, Mg127 2.45", "C132": "H137 1.08, C131 1.38, C128 1.45"}, "bader_charges_e": {"Ga6": 0.79, "H125": 0.06, "Mg127": 1.64, "C128": -0.1, "C129": -0.05, "C130": -0.23, "C131": -0.22, "C132": -0.04}, "gap_eV": {"r²SCAN+rVV10": 2.06, "HSE06-D3(BJ)": 2.67}, "dipole_e_Å": 1.34, "other_bonds_since_the_reactants": "Ga5–C138, H120–Mg127 and H126–Mg127 formed, and Mg127–C138, Mg127–C139, Mg127–C140 and Mg127–C142 parted"}, {"state": "the path's end", "is": "a minimum", "energy_eV": 0.22, "lengths_Å": {"C128–H125": 1.09, "Mg127–C128": 3.32, "Ga6–H125": 3.1, "Mg127–Ga6": 2.67, "Mg127–C129": 2.97, "Mg127–C130": 2.58, "Mg127–C131": 2.62, "Mg127–C132": 3.02}, "bonded_neighbours_Å": {"Ga6": "N16 2.03, N20 2.04, N17 2.05, Mg127 2.67", "H125": "C128 1.09", "Mg127": "H120 1.97, H126 1.98, C130 2.58, C131 2.62, C141 2.65, Ga6 2.67", "C128": "H125 1.09, H133 1.10, C132 1.49, C129 1.49", "C129": "H134 1.08, C130 1.36, C128 1.49", "C130": "H135 1.08, C129 1.36, C131 1.47, Mg127 2.58", "C131": "H136 1.08, C132 1.36, C130 1.47, Mg127 2.62", "C132": "H137 1.08, C131 1.36, C128 1.49"}, "bader_charges_e": {"Ga6": 0.56, "H125": 0.1, "Mg127": 1.62, "C128": -0.01, "C129": -0.06, "C130": -0.17, "C131": -0.16, "C132": -0.05}, "gap_eV": {"r²SCAN+rVV10": 1.91, "HSE06-D3(BJ)": 2.57}, "dipole_e_Å": 1.69, "other_bonds_since_the_reactants": "Ga5–C138, H120–Mg127 and H126–Mg127 formed, and Mg127–C138, Mg127–C139, Mg127–C140 and Mg127–C142 parted"}, {"state": "the surface after the step", "is": "a minimum", "lengths_Å": {"Mg127–Ga6": 2.67}, "bonded_neighbours_Å": {"Ga6": "N16 2.02, N20 2.03, N17 2.06, Mg127 2.67", "Mg127": "H126 1.92, H120 1.92, C141 2.41, Ga6 2.67"}, "bader_charges_e": {"Ga6": 0.58, "Mg127": 1.53}, "gap_eV": {"r²SCAN+rVV10": 2.26, "HSE06-D3(BJ)": 2.88}, "band_edges_from_the_vacuum_eV": {"r²SCAN+rVV10": {"highest_filled": -4.98, "lowest_empty": -2.71}, "HSE06-D3(BJ)": {"highest_filled": -5.24, "lowest_empty": -2.36}}, "dipole_e_Å": 1.3, "other_bonds_since_the_reactants": "Ga5–C138, H120–Mg127 and H126–Mg127 formed, and Mg127–C138, Mg127–C139 and Mg127–C140 parted"}, {"state": "the leaving gas", "is": "a molecule of C₅H₆", "lengths_Å": {"C128–H125": 1.1}, "bonded_neighbours_Å": {"H125": "C128 1.10", "C128": "H125 1.10, H133 1.10, C129 1.50, C132 1.50", "C129": "H134 1.08, C130 1.35, C128 1.50", "C130": "H135 1.08, C129 1.35, C131 1.46", "C131": "H136 1.08, C132 1.35, C130 1.46", "C132": "H137 1.08, C131 1.35, C128 1.50"}, "bader_charges_e": {"H125": 0.03, "C128": 0.02, "C129": -0.05, "C130": -0.04, "C131": -0.04, "C132": -0.05}, "homo_lumo_gap_eV": {"r²SCAN+rVV10": 4.15, "HSE06-D3(BJ)": 5.0}}]}, "structures": {"about": "Positions in Å of the reacting groups and the atoms that hold them, with the vacuum along +z. The slab is periodic in its plane, so two bonded atoms may be printed a cell apart. The minima and saddles are r²SCAN+rVV10's.", "the path's start": "Ga5 -1.84 3.18 16.40; Ga6 3.64 3.17 16.50; N16 4.57 1.62 15.72; N17 1.83 3.18 15.75; N20 4.60 4.74 15.76; H120 1.05 4.77 18.05; H125 3.67 3.16 18.05; H126 1.00 1.55 18.03; Mg127 -1.04 2.73 20.93; C128 0.46 1.03 21.28; C129 -0.43 1.06 22.39; C130 -0.26 2.31 23.05; C131 0.73 3.05 22.35; C132 1.18 2.26 21.26; H133 0.57 0.23 20.57; H134 -1.10 0.27 22.68; H135 -0.78 2.63 23.95; H136 1.10 4.03 22.62; H137 1.93 2.54 20.53; C138 -1.57 3.03 18.66; C139 -2.66 2.31 19.30; C140 -3.26 3.16 20.22; C141 -2.56 4.41 20.22; C142 -1.52 4.33 19.31; H143 -0.65 2.52 18.35; H144 -2.93 1.29 19.10; H145 -4.15 2.94 20.80; H146 -2.82 5.29 20.80; H147 -0.79 5.09 19.10", "saddle 1": "Ga5 -1.82 3.17 16.15; Ga6 3.64 3.17 16.51; N16 4.60 1.61 15.76; N17 1.84 3.18 15.75; N20 4.60 4.74 15.76; H120 1.01 4.79 18.05; H125 3.66 3.16 18.06; H126 0.77 1.70 18.03; Mg127 0.20 1.87 20.18; C128 2.16 0.56 19.94; C129 1.24 -0.18 20.73; C130 1.06 0.52 21.95; C131 1.84 1.69 21.91; C132 2.52 1.73 20.66; H133 2.53 0.27 18.97; H134 0.80 -1.13 20.46; H135 0.42 0.21 22.76; H136 1.91 2.44 22.68; H137 3.21 2.49 20.34; C138 -1.77 3.08 19.23; C139 -2.24 2.03 20.06; C140 -1.78 2.30 21.37; C141 -1.03 3.51 21.34; C142 -1.02 3.99 20.02; H143 -2.20 3.32 18.25; H144 -2.87 1.21 19.76; H145 -1.96 1.69 22.24; H146 -0.55 3.97 22.19; H147 -0.58 4.92 19.68", "saddle 2": "Ga5 -1.82 3.18 16.53; Ga6 3.62 3.17 16.65; N16 4.59 1.62 15.77; N17 1.82 3.17 15.72; N20 4.58 4.72 15.77; H120 1.20 4.81 17.94; H125 4.35 3.16 18.65; H126 0.94 1.68 18.01; Mg127 1.83 3.21 18.86; C128 4.86 3.18 19.83; C129 4.11 2.07 20.37; C130 2.95 2.56 20.91; C131 3.00 4.01 20.85; C132 4.20 4.38 20.28; H133 5.92 3.13 19.62; H134 4.37 1.02 20.24; H135 2.17 1.97 21.39; H136 2.27 4.69 21.28; H137 4.53 5.39 20.07; C138 -1.91 3.34 18.63; C139 -2.00 2.05 19.33; C140 -1.03 1.97 20.28; C141 -0.31 3.23 20.30; C142 -0.84 4.05 19.33; H143 -2.84 3.92 18.57; H144 -2.73 1.29 19.11; H145 -0.84 1.13 20.92; H146 0.37 3.53 21.08; H147 -0.62 5.10 19.20", "the path's end": "Ga5 -1.82 3.18 16.52; Ga6 3.62 3.16 16.67; N16 4.60 1.63 15.76; N17 1.81 3.17 15.70; N20 4.59 4.72 15.77; H120 1.23 4.80 17.94; H125 5.42 3.07 19.20; H126 0.96 1.69 18.01; Mg127 2.00 3.20 18.79; C128 5.00 3.18 20.21; C129 4.07 2.10 20.62; C130 2.94 2.66 21.13; C131 3.04 4.12 21.01; C132 4.22 4.43 20.43; H133 5.88 3.17 20.87; H134 4.30 1.04 20.57; H135 2.12 2.12 21.59; H136 2.30 4.83 21.36; H137 4.60 5.42 20.20; C138 -1.90 3.34 18.64; C139 -1.92 2.05 19.34; C140 -0.90 2.00 20.25; C141 -0.22 3.28 20.23; C142 -0.83 4.08 19.30; H143 -2.84 3.88 18.57; H144 -2.63 1.27 19.15; H145 -0.65 1.16 20.88; H146 0.48 3.62 20.98; H147 -0.64 5.13 19.13"}, "notes_on_the_results": {"doubts": ["By intermediate 2, Ga5–C138, H120–Mg127, H125–Mg127 and H126–Mg127 formed, and Mg127–C138, Mg127–C139, Mg127–C140, Mg127–C141 and Mg127–C142 parted too. The equation doesn't show that, and the energies include it.", "In saddle 2 the molecule comes within 2.6 Å of its periodic image, so the values are those of a crowded layer."]}, "run_times": ["relaxations with the learned potential PET-MAD and D3(BJ) (126 atoms): 36 s on 8 vCPUs (AMD EPYC).", "search for the step's paths with the learned potential PET-MAD and D3(BJ), 2 runs (147 atoms): 3,431 to 4,482 s each on 16 vCPUs (AMD EPYC, Intel Xeon).", "r²SCAN+rVV10 relaxation in our DFT code, with the learned potential PET-MAD choosing the steps, 9 runs (126 to 147 atoms): 68 to 348 s each on 16 vCPUs (AMD EPYC).", "r²SCAN+rVV10 single point in our DFT code, with a search for lower electronic states, 15 runs (126 to 147 atoms): 128 to 470 s each on 16 vCPUs (AMD EPYC, Intel Xeon).", "r²SCAN+rVV10 relaxation of a molecule in our DFT code, with the learned potential PET-MAD choosing the steps, 2 runs (11 to 21 atoms): 38 to 51 s each on 8 vCPUs (AMD EPYC).", "r²SCAN+rVV10 single point of a molecule in our DFT code, with a search for lower electronic states, 2 runs (11 to 21 atoms): 47 to 54 s each on 8 vCPUs (AMD EPYC).", "r²SCAN+rVV10 search for saddles and their ends in our DFT code, with the learned potential PET-MAD choosing the steps, 3 runs (147 atoms): 3,644 to 4,888 s each on 16 vCPUs (AMD EPYC).", "search for the lowest product with the learned potential PET-MAD and D3(BJ), 2 runs (147 atoms): 332 to 377 s each on 16 vCPUs (Intel Xeon).", "rev-vdW-DF2 single point in our DFT code, with a search for lower electronic states, 3 runs (126 to 136 atoms): 122 to 148 s each on 16 vCPUs (AMD EPYC).", "RPBE single point in our DFT code, with a search for lower electronic states, 3 runs (126 to 136 atoms): 85 to 235 s each on 16 vCPUs (AMD EPYC, Intel Xeon).", "HSE06-D3(BJ) single point in our DFT code, with a search for lower electronic states, 3 runs (126 to 136 atoms): 28 to 33 s each on one H100.", "ωB97M-V single point in our DFT code, with a search for lower electronic states, 2 runs (136 atoms): 74 to 82 s each on one H100.", "rev-vdW-DF2 single point of a molecule in our DFT code, with a search for lower electronic states, 2 runs (11 to 21 atoms): 26 to 33 s each on 8 vCPUs (AMD EPYC).", "RPBE single point of a molecule in our DFT code, with a search for lower electronic states, 2 runs (11 to 21 atoms): 14 to 18 s each on 8 vCPUs (AMD EPYC).", "HSE06-D3(BJ) single point of a molecule in our DFT code, with a search for lower electronic states (21 atoms): 14 s on one H200.", "ωB97M-V single point of a molecule in our DFT code, with a search for lower electronic states (21 atoms): 17 s on one H200.", "HSE06-D3(BJ) single point of a molecule in our DFT code, with a search for lower electronic states (11 atoms): 31 s on 8 vCPUs (AMD EPYC).", "ωB97M-V single point of a molecule in our DFT code, with a search for lower electronic states (11 atoms): 104 s on 8 vCPUs (AMD EPYC).", "ωB97M-V single point in our DFT code, with a search for lower electronic states (126 atoms): 69 s on one H200.", "rev-vdW-DF2 single points on 6 structures in our DFT code, with a search for lower electronic states (147 atoms): 887 s on 16 vCPUs (AMD EPYC).", "RPBE single points on 6 structures in our DFT code, with a search for lower electronic states (147 atoms): 838 s on 16 vCPUs (AMD EPYC).", "HSE06-D3(BJ) single points on 6 structures in our DFT code, with a search for lower electronic states (147 atoms): 161 s on one H200.", "ωB97M-V single points on 6 structures in our DFT code, with a search for lower electronic states (147 atoms): 464 s on one H200.", "r²SCAN+rVV10 force constants by finite differences in our DFT code, 7 runs (126 to 147 atoms): 433 to 2,855 s each on 16 vCPUs (AMD EPYC).", "r²SCAN+rVV10 force constants by finite differences in our DFT code, 2 runs (11 to 21 atoms): 271 to 352 s each on 8 vCPUs (AMD EPYC)."]}